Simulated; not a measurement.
{"formula": "CrSbSe3", "space_group": "Pnma", "property": "Mössbauer parameters", "of": {"nucleus": "121Sb"}, "method": {"name": "r²SCAN+rVV10", "program": "dft", "known_error": "In our tests its isomer shifts missed 16 measured ones by 0.5 mm/s on average, and its quadrupole couplings missed 83 measured ones of various elements, three of them Sb's, by 10% in the median."}, "notes": ["The parameters are for atoms at rest. Velocities are for the γ ray of 37.13 keV. The coupling is eQVzz, for the ground level's tabulated quadrupole moment Q of −543 mb (Stone, IAEA, INDC(NDS)-0833, 2021).", "The hyperfine field rests on the calculated magnetic order, leaves out its orbital and dipolar parts, and isn't given as a value. At Sb in Pd₂MnSb it was 15% too large (Phys. Rev. C 13, OSTI 7362589).", "The isomer shift is against InSb, from the density at the nucleus by a straight line that is fitted to the measured shifts of 16 sites. In our tests that line put InSb itself at +0.47 mm/s, and not at zero. How well it ranks similar crystals hasn't been tested.", "Spin–orbit coupling is left out, which can move the gradients at and beside Sb. In our tests it moved some heavy elements' by next to nothing, and Bi's in Bi₂Se₃ by over half.", "The gradients are those of the magnetic state, whose order, uneven filling of the orbitals or slight distortion can give a site a gradient or an asymmetry that the structure's symmetry forbids.", "The remaining notes are on the crystal's structure and ground state.", "Without a U, the gap in r²SCAN+rVV10 of a compound with moments on an open d shell can be several times too narrow.", "r²SCAN+rVV10 can choose the wrong magnetic order, or give one to a crystal that really has none."], "values": {"sites": {"Sb": {"isomer_shift_mm_per_s": -5.48, "quadrupole_coupling_mm_per_s": 7.97, "Vzz_1e21_V_per_m2": -18.2, "asymmetry": 0.14, "Vzz_axis": "at 58° to its shortest bond (to Se)", "contact_hyperfine_field_T": null}}}, "structure": {"cell": {"a": 9.248, "b": 3.802, "c": 13.365}, "sites": [["Cr", "4c", 0.1568, 0.25, 0.0442], ["Sb", "4c", 0.0295, 0.25, 0.6583], ["Se", "4c", 0.1729, 0.25, 0.4837], ["Se", "4c", 0.286, 0.25, 0.2128], ["Se", "4c", 0.4991, 0.25, 0.6076]], "relaxed_in": "r²SCAN+rVV10", "starting_structure": "a calculated one from the Materials Project"}, "ground_state": {"method": "r²SCAN+rVV10", "program": "dft", "energy_above_hull_meV_per_atom": 0, "magnetic_order": "ferromagnetic"}, "notes_on_the_results": {"notes": ["At Sb the calculation gives a contact hyperfine field of −16.8 T, counted as positive along the crystal's net spin moment.", "By Löwdin's projections, Sb's valence shell holds 1.87 s and 2.51 p electrons, of which the p orbital along the axis of Vzz holds 0.95 electrons, and the two across it 0.78 each on average. These counts move charge from anions to cations, so they compare only between sites with like neighbours, and to about 0.03 electron. In our tests an imbalance of under 0.2 electron followed the gradient poorly. In a few test crystals an s electron was worth about −19 mm/s of shift, and a p electron +1."]}, "run_times": {"this_property": ["r²SCAN+rVV10 single point with electric field gradients (20 atoms, 80 k-points, spin-polarised): 54 s on 16 vCPUs (AMD EPYC).", "r²SCAN+rVV10 single point (20 atoms, 80 k-points, spin-polarised): 81 s on 16 vCPUs (AMD EPYC).", "Together these used 36 vCPU-minutes."]}}